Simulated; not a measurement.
{"formula": "Mg2GeS4", "space_group": "Pnma", "property": "point defect", "of": {"defect": "S on Ge's site"}, "method": {"name": "HSE06 supercell at one k-point, with the atoms held where r²SCAN left them after a search in PBEsol, and corrected for its size", "program": "VASP 6.6.1, with our DFT code for the band gap and the permittivities, and pydefect 0.10.1 for the correction", "known_error": "This sort of defect wasn't checked systematically, but donors' levels deeper than 0.1 eV were 0.3 eV from measured ones on average, and anion vacancies' 0.5 eV."}, "notes": ["Charges from +2 to −2 were calculated, in a supercell of 56 atoms whose images lie 9.6 Å apart. There, at one mean-value k-point, away from Γ, VASP relaxed 21 defect structures with PBEsol, and then, with r²SCAN, the best at each charge that the defect held. A relaxation stops, often at its first step in the second functional, once it is predicted to gain under 4 meV more in the first or 8 meV in the second, and that gain is counted. One that runs out of steps may have up to 50 meV left. The size correction (after Kumagai and Oba) uses a static permittivity of 8.8 to 10.0 by axis.", "Only the nearest neighbours are listed, so longer bonds may be left out.", "The remaining notes are on the crystal's structure and ground state.", "The gap in r²SCAN is typically 20 to 30% too narrow, by our tests."], "caution": "Some of these results are doubtful; see the notes after them.", "structure": {"cell": {"a": 12.83, "b": 7.463, "c": 6.024}, "sites": [["Mg", "4a", 0, 0, 0], ["Mg", "4c", 0.2307, 0.25, 0.4957], ["Ge", "4c", 0.4107, 0.25, 0.913], ["S", "4c", 0.0685, 0.25, 0.744], ["S", "4c", 0.4075, 0.25, 0.2763], ["S", "8d", 0.167, 0.5179, 0.2492]], "relaxed_in": "r²SCAN", "starting_structure": "a calculated one from the Materials Project"}, "values": {"host_band_gap_eV": 3.5, "stable_charges": [2, 0, -1, -2], "transition_levels": [{"charges": "+2/0", "above_valence_band_eV": 1.43, "below_conduction_band_eV": 2.06}, {"charges": "0/-1", "above_valence_band_eV": 2.38, "below_conduction_band_eV": 1.11}, {"charges": "-1/-2", "above_valence_band_eV": 2.51, "below_conduction_band_eV": 0.99}]}, "ground_state": {"method": "r²SCAN", "program": "our DFT code", "energy_above_hull_meV_per_atom": 0, "magnetic_order": "none"}, "notes_on_the_results": {"notes": ["VASP then ran HSE06 on five of the defect's structures and on the perfect cell, with the atoms held. Those are the states that were stable in r²SCAN or might become so, and the hybrid hasn't tested any other charge. The valence-band top is the perfect cell's highest level, moved by r²SCAN's step from its k-point to the true top, and the gap of 3.5 eV is HSE06's by our DFT code.", "As the Fermi level rises through the gap, the defect's charge goes from +2 to 0, then −1, then −2. (+2/0) lies 1.43 eV above the valence-band top and 2.06 eV below the conduction-band bottom. It takes more than one electron at once (negative U), and there the charge +1 lies 0.23 eV higher. (0/−1) lies 2.38 eV above the valence-band top and 1.11 eV below the conduction-band bottom. (−1/−2) lies 2.51 eV above the valence-band top and 0.99 eV below the conduction-band bottom.", "Counting from the valence-band top, the study from r²SCAN's energies, in the same gap, has (+2/0) at 1.37 eV; (0/−1) at 2.29 eV; (−1/−2) at 2.56 eV.", "At a charge of +2, it has 3 S at 2.06 Å, where Ge had 4 S at 2.19 to 2.23 Å (of which 1 S is now 3.21 Å away), and lies 1.0 Å off the site, and one S atom has moved 1.7 Å off its site, and two S have formed a bond of 2.04 Å. At a charge of 0, it has 3 S at 2.05 to 2.08 Å, where Ge had 4 S at 2.19 to 2.23 Å (of which 1 S is now 3.67 Å away), and lies 1.3 Å off the site. At a charge of −1, with one unpaired electron and 78% of the atoms' spin on three S, it has 3 S at 2.12 to 2.35 Å, where Ge had 4 S at 2.19 to 2.23 Å (of which 1 S is now 3.47 Å away), and lies 1.1 Å off the site. At a charge of −2, it has 3 S at 2.12 to 2.53 Å, where Ge had 4 S at 2.19 to 2.23 Å (of which 1 S is now 3.38 Å away), and lies 0.8 Å off the site.", "The charge −1 is stable by only 0.06 eV, which is within this method's error, so it may not be stable at all. HSE06 often makes so wide a gap too narrow, by a few tenths of an eV or, in the widest, by over 2 eV, so levels may lie further from one edge or both than is given, and one just inside the true gap may be missed."]}, "run_times": {"this_property": ["Our DFT code, r²SCAN single point (28 atoms, 18 k-points): 12 s on 4 vCPUs (AMD EPYC).", "Our DFT code, HSE06 single point with band energies (28 atoms, 18 k-points, bands at 1 k-point): 98 s on 32 vCPUs (AMD EPYC).", "Our DFT code, r²SCAN single point with band energies (28 atoms, 32 k-points, bands at 4 k-points): 22 s on 4 vCPUs (AMD EPYC).", "Our DFT code, r²SCAN DFPT Γ-point phonons, permittivity and Born charges with their ground state (28 atoms, 36 k-points, further k-points of its own for the field's response): 2.9 min on 16 vCPUs (AMD EPYC).", "pydefect, finite-size charge corrections, 24 runs: 2 to 3 s each on 4 vCPUs (AMD EPYC), summing to 54 s.", "Its runs, timed or not, include those on the perfect crystal, and the semilocal search for the defect's structures."]}}